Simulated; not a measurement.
{"formula": "PaFe2B6", "space_group": "Immm", "property": "orbital make-up of the electronic states", "method": {"name": "r²SCAN, with Löwdin's projections of the states", "program": "our DFT code", "known_error": "In our tests on 61 crystals, our DFT code and VASP agreed within 0.05 eV on a centre and 1 point on a share nine times in ten, but another choice of orbitals often changes a share by 10 to 60% of itself, and typically moves a centre by 0.1 eV, or by 0.3 for an early metal's d and 0.7 for a metal's p."}, "notes": ["Our DFT code projects the states on free atoms' orbitals, made orthogonal by Löwdin's method, and our own script averages over energy, so counts and shares are approximate.", "A shell's centre is the mean energy of the middle 80% of its filled states, over all its element's atoms, and its marks are the means around their 10% and 90% points. Its count includes its share of the bonds, so a formally empty shell has one too.", "Energies are from the Fermi level, and states are counted down to −12 eV, or −17 for Pa 6d and B 2p. A shell may have gaps between its marks, so its centre is a mean and needn't be a level. Weight in a distant band can pull a mark far out, and the centre too.", "In reality the 5f states of Pa are much changed by spin–orbit coupling and by correlation, which are left out, so their figures are only a rough guide.", "Densities of states are of both spins, and are converged to about 5%, except beside narrow peaks and in dips. Those at the Fermi level are averaged over about 0.1 eV, so beside a steep edge they take in its tail.", "The rest of the states lies in shells that aren't named, such as most elements' outer s, or in no orbital, as between the atoms. Most metals' empty p shells aren't projected on, so their neighbours' counts and shares take in part of that weight.", "The d shell of Pa is wide enough to take in part of the neighbours' states, so its weight in the filled states and at the Fermi level can be too high.", "The remaining notes are on the crystal's structure and ground state.", "Few compounds of Pa have been made, so a missing competing phase is likelier than usual.", "DFT can miss strong correlation in the 5f bands of protactinium, so the real states at the Fermi level may be quite different.", "r²SCAN can give a metal moments that are too large, or that the real one lacks, and can choose the wrong order."], "structure": {"cell": {"a": 3.066, "b": 6.303, "c": 8.276}, "sites": [["Pa", "2a", 0, 0, 0], ["Fe", "4j", 0.5, 0, 0.3453], ["B", "4h", 0, 0.1442, 0.5], ["B", "8l", 0, 0.2401, 0.3049]], "relaxed_in": "r²SCAN", "starting_structure": "a calculated one, made by putting other elements into a structure from the Materials Project or the Crystallography Open Database and relaxing it with the learned potential PET-OMat"}, "values": {"filled_shells": {"Pa 6d": {"electrons_per_atom": 2.6, "centre_eV": -5.1, "lower_mark_eV": -11.3, "upper_mark_eV": -1.3}, "Pa 5f": {"electrons_per_atom": 1.9, "centre_eV": -1.73, "lower_mark_eV": -5.5, "upper_mark_eV": -0.3}, "Fe 3d": {"electrons_per_atom": 6.7, "centre_eV": -3.06, "lower_mark_eV": -6.1, "upper_mark_eV": -0.8}, "B 2p": {"electrons_per_atom": 2.5, "centre_eV": -5.52, "lower_mark_eV": -10.3, "upper_mark_eV": -2.0}}, "states_at_the_fermi_level_per_eV_per_atom": 0.32, "mean_states_per_eV_per_atom_in_ranges_from_the_fermi_level": {"−1.5 to 0 eV": 0.4, "−0.3 to 0 eV": 0.31, "0 to 0.3 eV": 0.42, "0 to 1.5 eV": 0.7}, "shares_at_the_fermi_level_percent": {"Fe 3d": 39, "Pa 5f": 29, "B 2p": 16, "Pa 6d": 14, "the rest": 2}, "states_at_the_fermi_level_per_eV_per_atom_of_its_element": {"Pa 6d": 0.39, "Pa 5f": 0.85, "Fe 3d": 0.56, "B 2p": 0.077}}, "ground_state": {"method": "r²SCAN", "program": "our DFT code", "energy_above_hull_meV_per_atom": 0, "magnetic_order": "ferromagnetic"}, "notes_on_the_results": {"notes": ["Within 1.5 eV of the Fermi level the density of states, per eV and atom and averaged over about 0.1 eV, is highest (1.07) at the upper end of that range. Within 1.5 eV of the Fermi level it is lowest (0.29) at −0.10 eV."]}, "run_times": {"this_property": ["Our DFT code, r²SCAN single point with density of states (9 atoms, 13×13×13 k-mesh, 24×24×24 k-mesh for the density of states, spin-polarised): 2.1 min on 16 vCPUs (Intel Xeon)."]}}